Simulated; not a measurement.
{"formula": "TbCoO3", "space_group": "Pnma", "property": "electric field gradients and quadrupole couplings", "method": {"name": "r²SCAN+U (U = 2.3 eV on Co)", "program": "our DFT code", "known_error": "In our tests on 74 crystals, none a known magnet or with a U, 83 quadrupole couplings lay typically 10% from the measured ones, but small ones can be far off, and in four salts with nearly degenerate d orbitals Fe's Mössbauer splittings were mostly 1.6 to 3 times too large."}, "notes": ["The gradients are for atoms at rest. Vzz is the tensor's principal value of largest size. A coupling is the size of eQVzz/h, for the isotope's tabulated quadrupole moment Q (Stone, IAEA, INDC(NDS)-0833, 2021). A site's number counts its element's sites in the structure's order.", "Any hyperfine field from the 4f moments of Tb is left out.", "The remaining notes are on the crystal's structure and ground state.", "Tb is calculated as trivalent, with its 4f electrons held in the core, so their moment and levels are left out. Its PAW file is pslibrary's, regenerated with an added f projector that was set by agreement with VASP.", "Tb's filled 4f level can really lie above the anions' bands, and narrow the gap greatly.", "In a compound of low-spin Fe, Co or Ni without moments, the gap in r²SCAN+U can be too wide as well as too narrow."], "caution": "Some of these results are doubtful; see the notes after them.", "values": {"sites": {"Tb": {"Vzz_1e21_V_per_m2": null}, "Co": {"Vzz_1e21_V_per_m2": -1.31, "asymmetry": 0.98, "isotope": "59Co", "quadrupole_coupling_size_MHz": 13.3, "highest_NQR_line_MHz": 2.55}, "O1": {"Vzz_1e21_V_per_m2": 9.94, "asymmetry": 0.29, "isotope": "17O", "quadrupole_coupling_size_MHz": 6.15, "highest_NQR_line_MHz": 1.82}, "O2": {"Vzz_1e21_V_per_m2": 10.0, "asymmetry": 0.06, "isotope": "17O", "quadrupole_coupling_size_MHz": 6.22, "highest_NQR_line_MHz": 1.86}}}, "structure": {"cell": {"a": 5.398, "b": 7.393, "c": 5.161}, "sites": [["Tb", "4c", 0.0655, 0.25, 0.4832], ["Co", "4a", 0, 0, 0], ["O", "4c", 0.4773, 0.25, 0.5923], ["O", "8d", 0.202, 0.5472, 0.6979]], "relaxed_in": "r²SCAN+U (U = 2.3 eV on Co)", "starting_structure": "a measured one from the Crystallography Open Database"}, "ground_state": {"method": "r²SCAN+U", "program": "our DFT code", "energy_above_hull_meV_per_atom": 0, "magnetic_order_without_4f_moments": "none"}, "notes_on_the_results": {"notes": ["In 10²¹ V/m², Vzz comes out as −12.8 (asymmetry 0.24) at Tb. That isn't given as a value, since the 4f electrons are frozen as a round shell, which leaves out their own gradient.", "By Löwdin's projections, Co's d orbitals hold 7.26 electrons, and dxy + dx²−y² − (dxz + dyz)/2 − dz² is −0.01, with z along the axis of Vzz. These counts move charge from anions to cations, so they compare only between sites with like neighbours, and to about 0.03 electron. A positive imbalance makes Vzz more positive, but uneven p orbitals, which aren't counted, often outweigh it.", "Where the asymmetry is near 1, Vzz's sign and axis say little.", "The remaining notes are on the crystal's structure and ground state.", "Learned potentials relaxed some other structures of this formula and put them higher, and DFT didn't calculate them, so one may still be lower."]}, "run_times": {"this_property": ["Our DFT code, r²SCAN+U single point with electric field gradients (20 atoms, 200 k-points): 26 s on 4 vCPUs (AMD EPYC).", "Our DFT code, r²SCAN+U single point (20 atoms, 200 k-points): 36 s on 4 vCPUs (AMD EPYC).", "Together these used 4.1 vCPU-minutes."]}}